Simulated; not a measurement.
{"formula": "Zr3InN", "space_group": "C2/m", "property": "optical response and colour of a metal", "method": {"name": "r²SCAN", "program": "dft", "known_error": "In our tests on 21 metals, its reflectance near 633 nm missed the measured one by 4 percentage points in the median, but by 19 to 28 in copper, TiN and AuAl₂, and in an earlier test by 38 in VN."}, "notes": ["The spectrum is that of independent particles, without local fields or spin–orbit coupling. The free electrons' damping isn't calculated, but taken as 0.1 eV. The transitions between bands are smeared by 0.1 eV, and their lifetimes, which would smooth peaks and dips, are left out.", "A reflectance is a flat surface's at normal incidence, and the colour is that of its mirror reflection in daylight. They and ε are means over polarisations. The film is free-standing and has that mean ε, and the sunlight is AM1.5G. The sphere is far smaller than the wavelength, and a value for a range is a mean over photon energy.", "The lowest plasmon is taken as the first energy at which ε₁ rises through zero with an ε₂ under 2, or under 5 if that zero is sharp. The strongest peak of energy loss can lie far higher. Over 8 eV ε₁ often grazes zero, so the plasmon can be many eV wide, and another zero could have counted. Its energy hasn't been tested against measurement."], "structure": {"cell": {"a": 10.627, "b": 4.539, "c": 8.462, "beta": 113.84}, "sites": [["Zr", "4i", 0.1089, 0, 0.1916], ["Zr", "4i", 0.1368, 0, 0.6713], ["Zr", "4i", 0.3541, 0, 0.056], ["In", "4i", 0.3969, 0, 0.5763], ["N", "4i", 0.1211, 0, 0.9299]], "relaxed_in": "r²SCAN", "starting_structure": "a calculated one from the Alexandria database"}, "values": {"unscreened_plasma_energy_of_free_electrons_eV": 2.06, "least_unscreened_plasma_energy_over_polarisations_eV": 1.83, "polarisation_of_plasmon_and_onset": "in the direction in which the crystal conducts best", "lowest_plasmon_eV": 14.27, "interband_onset_eV": null, "reflectance_percent": {"450 nm": 52, "550 nm": 52, "633 nm": 52, "650 nm": 52}, "permittivity_at_633_nm": {"ε1": 3.7, "ε2": 21}, "interband_ε2": {"0.5 eV": 59, "0.75 eV": 38, "1 eV": 32, "1.25 eV": 29, "1.5 eV": 25, "2 eV": 20, "3 eV": 14, "5 eV": 8.1}, "colour_CIELAB": {"L*": 77, "a*": 0, "b*": 0, "C*": 0}, "sunlight_absorbed_by_an_opaque_piece_percent": 45, "daylight_through_a_10_nm_film_percent": 23, "width_of_hyperbolic_range_eV": 0.0, "absorption_of_a_small_sphere_in_water_um2_per_um3": {"400 to 700 nm": 14, "700 to 1350 nm": 4.9}, "mean_interband_ε2_from_800_to_2500_nm": 35}, "ground_state": {"method": "r²SCAN", "program": "dft", "energy_above_hull_meV_per_atom": 66, "magnetic_order": "none"}, "notes_on_the_results": {"notes": ["The free electrons' plasma energy is 2.06 eV (2.4 perpendicular to the ab plane, 1.9 along a and 1.8 along b). The plasmon is given for light polarised in the direction in which the crystal conducts best. That polarisation's ε₁ first rises through zero at 0.17 eV, but with an ε₂ of 212 that is too damped to count as a plasmon. The lowest zero that is sharp, or has little loss, is the plasmon at 14.27 eV.", "For light polarised in the direction in which the crystal conducts best, the ε₂ of the transitions between bands is already over 1 at 0.3 eV, the lowest energy that is looked at, so no onset is given. A clear window, in which it stays under 1 just above the plasmon, is looked for only where the plasmon lies under 5 eV.", "At 633 nm, depending on the polarisation, the reflectance runs from 51 to 53%, a contrast of 2 points.", "The absorption of a small sphere of it in water has no strong, clear peak between 0.5 and 5 eV, but rises to 49 μm² per μm³ by 5 eV. The sphere's plasmon needs ε₁ near −3.5 and a small ε₂.", "From 0.41 eV to 1.26 eV, ε₁ is negative for one polarisation and positive for another, and that is the widest of several such stretches. But to count as hyperbolic it has to be larger in size than ε₂ in both, and no such range is 0.05 eV wide. Within that stretch it comes nearest at 0.72 eV, where ε is −26 + 50i nearly perpendicular to the ab plane and 19 + 28i along b.", "The remaining notes are on the crystal's structure and ground state.", "The crystal lies 66 meV per atom above another structure of this formula, one built by analogy with a form of Zr₃AlN, in space group Cmcm."]}, "run_times": {"this_property": ["r²SCAN single point with independent-particle optics (10 atoms, 375 k-points, 140 bands, k·p interpolation between the k-points): 49 s on 16 vCPUs (Intel Xeon)."]}}